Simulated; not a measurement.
{"formula": "ZrNiPtZn", "space_group": "I-4m2", "property": "electric field gradients and quadrupole couplings", "method": {"name": "r²SCAN", "program": "our DFT code", "known_error": "These runs use our DFT code's usual PAW data, as the ground state did."}, "notes": ["The gradients are for atoms at rest. Vzz is the tensor's principal value of largest size. A coupling is the size of eQVzz/h, for the isotope's tabulated quadrupole moment Q (Stone, IAEA, INDC(NDS)-0833, 2021).", "Spin–orbit coupling is left out, which can move the gradients at and beside Pt. In our tests it moved some heavy elements' by next to nothing, and Bi's in Bi₂Se₃ by over half.", "We haven't compared a gradient at Pt with measurement, so the known error doesn't cover it.", "The gradients are those of the magnetic state, whose order, uneven filling of the orbitals or slight distortion can give a site a gradient or an asymmetry that the structure's symmetry forbids. Where it makes a site's atoms differ, the largest is given. An NQR line leaves out the hyperfine field of that order, which would split it."], "caution": "Some of these results are doubtful; see the notes after them.", "values": {"sites": {"Zr": {"Vzz_1e21_V_per_m2": 0.95, "asymmetry": 0.0, "isotope": "91Zr", "quadrupole_coupling_size_MHz": 4.05, "highest_NQR_line_MHz": 1.22}, "Ni": {"Vzz_1e21_V_per_m2": -4.52, "asymmetry": 0.0, "isotope": "61Ni", "quadrupole_coupling_size_MHz": 17.7, "highest_NQR_line_MHz": 8.86}, "Pt": {"Vzz_1e21_V_per_m2": -11.9, "asymmetry": 0.0, "Vzz_axis": "along c"}, "Zn": {"Vzz_1e21_V_per_m2": 0.3, "asymmetry": 0.0, "isotope": "67Zn", "quadrupole_coupling_size_MHz": 0.873, "highest_NQR_line_MHz": 0.262}}}, "structure": {"cell": {"a": 4.041, "c": 7.426}, "sites": [["Zr", "2a", 0, 0, 0], ["Ni", "2c", 0, 0.5, 0.25], ["Pt", "2d", 0, 0.5, 0.75], ["Zn", "2b", 0, 0, 0.5]], "relaxed_in": "r²SCAN", "starting_structure": "a calculated one from the Alexandria database"}, "ground_state": {"method": "r²SCAN", "program": "our DFT code", "energy_above_hull_meV_per_atom": 71, "magnetic_order": "antiferromagnetic", "kind_of_order_is_decided_in_this_method": false}, "notes_on_the_results": {"notes": ["By Löwdin's projections in our DFT code, Pt's d orbitals hold 9.00 electrons, and dxy + dx²−y² − (dxz + dyz)/2 − dz² is −0.02, with z along the axis of Vzz. These counts move charge from anions to cations, so they compare only between sites with like neighbours, and to about 0.03 electron. A positive imbalance makes Vzz more positive, but uneven p orbitals, which aren't counted, often outweigh it.", "The gradient at Pt is what is left of large parts that cancel.", "The gradient at Ni is less sure than the known error says. In our repeats of gradients over 0.3 × 10²¹ V/m² that passed our other checks, our DFT code's and VASP's sizes differed by over a quarter at 17 of 48 sites of Ni, against 4% of the sites of most other elements.", "At Zr, Ni and Zn, a coarser mesh of k-points may change the gradient by up to a quarter, or by 0.04 × 10²¹ V/m² where it is small.", "The remaining notes are on the crystal's structure and ground state.", "The magnetic order is undecided, since the lowest states are too close to rank with confidence. DFT often gives a metal weak moments that the real one lacks, so this one's may not be real."]}, "run_times": {"this_property": ["Our DFT code, r²SCAN single point with electric field gradients (8 atoms, 3,136 k-points, spin-polarised): 87 s on 16 vCPUs (Intel Xeon).", "Our DFT code, r²SCAN single point with electric field gradients on a coarser k-mesh as a check (8 atoms, 1,452 k-points, spin-polarised): 3.2 min on 4 vCPUs (Intel Xeon).", "Our DFT code, r²SCAN single point (8 atoms, 1,728 k-points, spin-polarised): 47 s on 16 vCPUs (AMD EPYC).", "Together these used 49 vCPU-minutes."]}}